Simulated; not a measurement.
{"formula": "CaLa2Y4", "space_group": "R-3m", "property": "magnetic moments under pressure", "method": {"name": "r²SCAN, from cells of slightly less and more volume with the shape and atoms relaxed, at 0 K", "program": "dft", "known_error": "In our tests of r²SCAN on three strongly magnetic metals, the net moment's fall with pressure was within 12% of the measured one in two of them, but three times too small in YFe₂, and in 29 crystals whose d ln m/d ln V was 1 or more, another meta-GGA found no magnetic order in half, and typically differed by a factor of two in the rest."}, "notes": ["The remaining notes are on the crystal's structure and ground state.", "r²SCAN can give a metal moments that are too large, or that the real one lacks, and can choose the wrong order."], "caution": "The crystal's structure or ground state is in some doubt; see the notes after the results.", "values": {"log_moment_slope_with_log_volume": 1.44, "hydrostatic_bulk_modulus_GPa": 30.2}, "structure": {"cell": {"a": 3.704, "c": 63.612}, "sites": [["Ca", "3a", 0, 0, 0], ["La", "6c", 0, 0, 0.4299], ["Y", "6c", 0, 0, 0.144], ["Y", "6c", 0, 0, 0.2827]], "relaxed_in": "r²SCAN", "starting_structure": "a calculated one from the Alexandria database"}, "ground_state": {"method": "r²SCAN", "program": "dft", "energy_above_hull_meV_per_atom": 43, "magnetic_order": "antiferromagnetic", "kind_of_order_is_decided_in_this_method": false}, "notes_on_the_results": {"notes": ["With 2% less and more volume (steps of 0.02 in ln V), and the shape and atoms relaxed, in the same magnetic order, the pressure changes by +0.62 and −0.59 GPa, which is a bulk modulus of 30.2 GPa. Each 1% of volume changes a by 0.32% and c by 0.35%.", "The integral of the spin density's size, which is 0.69 μB per atom, changes by −3.14% when squeezed and by +2.63% when stretched, so d ln m/d ln V is 1.44.", "The remaining notes are on the crystal's structure and ground state.", "The magnetic order is undecided, since the lowest states are too close to rank with confidence."]}, "run_times": {"this_property": ["r²SCAN relaxation in a fixed cell, 5 runs (14 atoms, 169 k-points, spin-polarised): from 23 s (1 step) to 48 s (2 steps) on 16 vCPUs (AMD EPYC), summing to 3.0 min."]}}